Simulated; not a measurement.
{"formula": "LaIrAuGe2", "space_group": "P4/nmm", "property": "Mössbauer parameters", "of": {"nucleus": "193Ir"}, "method": {"name": "r²SCAN", "program": "dft", "known_error": "These runs use's own PAW data, which differ from the ground state's."}, "notes": ["Spin–orbit coupling is left out, which can move the gradients at and beside Ir and Au. In our tests it moved some heavy elements' by next to nothing, and Bi's in Bi₂Se₃ by over half."], "values": {"sites": {"Ir": {"isomer_shift_mm_per_s": 0.51, "quadrupole_splitting_mm_per_s": 0.24, "Vzz_1e21_V_per_m2": 1.57, "asymmetry": 0, "Vzz_axis": "along c (towards a neighbouring Ge)"}}}, "structure": {"origin_choice": 2, "cell": {"a": 4.433, "c": 10.118}, "sites": [["La", "2c", 0.25, 0.25, 0.258], ["Ir", "2c", 0.25, 0.25, 0.6149], ["Au", "2a", 0.75, 0.25, 0], ["Ge", "2b", 0.75, 0.25, 0.5], ["Ge", "2c", 0.25, 0.25, 0.8525]], "relaxed_in": "r²SCAN", "starting_structure": "a calculated one from the Open Quantum Materials Database"}, "ground_state": {"method": "r²SCAN", "program": "dft", "energy_above_hull_meV_per_atom": 0, "magnetic_order": "none"}, "notes_on_the_results": {"notes": ["The parameters are for atoms at rest. Velocities are for the γ ray of 73 keV. The splitting has the sign of eQVzz, for the ground level's tabulated quadrupole moment Q of +751 mb (Stone, IAEA, INDC(NDS)-0833, 2021).", "At Ir, a coarser mesh of k-points changes the quadrupole splitting by 0.05 mm/s.", "By Löwdin's projections in the DFT code, Ir's d orbitals hold 8.10 electrons, and dxy + dx²−y² − (dxz + dyz)/2 − dz² is −0.06, with z along the axis of Vzz. These counts move charge from anions to cations, so they compare only between sites with like neighbours, and to about 0.03 electron. A positive imbalance makes Vzz more positive, but uneven p orbitals, which aren't counted, often outweigh it.", "The isomer shift is against Ir metal, from the density at the nucleus by a straight line that is fitted to the measured shifts of 7 sites. So few sites make the known error itself unsure, and five of them are complex ions, which we calculated in salts of our own choice."]}, "run_times": {"this_property": ["r²SCAN single point with electric field gradients (10 atoms, 1,960 k-points): 75 s on 4 vCPUs (Intel Xeon).", "r²SCAN single point with electric field gradients on a coarser k-mesh as a check (10 atoms, 968 k-points): 38 s on 4 vCPUs (Intel Xeon).", "r²SCAN single point (10 atoms, 432 k-points): 31 s on 4 vCPUs (AMD EPYC).", "Together these used 9.6 vCPU-minutes."]}}